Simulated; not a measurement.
{"formula": "Co4AgAl5", "space_group": "P4/mmm", "property": "relaxed structure and formation energy", "method": {"name": "r²SCAN", "program": "dft", "known_error": "On magnetic metals in our tests, it missed measured formation enthalpies by 0.08 eV per atom and volumes by 2% on average. Its competing phases and elements may have used any of our builds. Put on one zero, their energies agreed within 0.13 meV per atom in nine of ten, but about one magnetic run in fifty ended in another state."}, "notes": ["A learned potential took the relaxation's first steps, and DFT finished it. No distortion of lower symmetry was looked for, except any that an order of spins or orbitals brings, so the crystal may be unstable against one.", "The hull is built from a list of measured and predicted phases of these elements, in the same method. Most of those were relaxed by a learned potential and then loosely by DFT, which in a few left the potential's cell as it was.", "In our tests the cohesive energies of 22 transition metals missed by 0.4 eV per atom on average, and a compound carries its elements' errors in proportion.", "The states at the Fermi level are averaged over about 0.1 eV.", "A label such as Co1 counts that element's sites, in the structure's order.", "The formation energy is relative to ferromagnetic fcc Co (lower in r²SCAN than its usual form), fcc Ag and fcc Al.", "Our list of phases has no other structure of this formula, so none was compared.", "r²SCAN puts the magnetic metals Cr, Fe and Co too low in energy beside many of their compounds, so one that has been made can seem unstable, most of all where that element is among its competing phases. In our tests, the formation energies of CoSb, Co₂P, Zr₂Co, HfCo₂, FeGe, FeSi and Cr₃Si lay about 0.1 to 0.2 eV per atom above measured ones, but those of Pt's alloys with Cr or Fe (CrPt₃, FePt, FePt₃ and Fe₃Pt) lay about as far below.", "r²SCAN can give a metal moments that are too large, or that the real one lacks, and can choose the wrong order."], "caution": "Some of these results are doubtful; see the notes after them.", "structure": {"cell": {"a": 2.841, "c": 15.294}, "sites": [["Co", "2g", 0, 0, 0.2201], ["Co", "2g", 0, 0, 0.4074], ["Ag", "1a", 0, 0, 0], ["Al", "1d", 0.5, 0.5, 0.5], ["Al", "2h", 0.5, 0.5, 0.1305], ["Al", "2h", 0.5, 0.5, 0.315]], "relaxed_in": "r²SCAN", "before_relaxation": {"source": "a calculated one from the Alexandria database", "space_group": "P4/mmm", "cell": {"a": 2.851, "c": 15.536}, "sites": [["Co", "2g", 0, 0, 0.221], ["Co", "2g", 0, 0, 0.4079], ["Ag", "1a", 0, 0, 0], ["Al", "1d", 0.5, 0.5, 0.5], ["Al", "2h", 0.5, 0.5, 0.1316], ["Al", "2h", 0.5, 0.5, 0.3152]]}}, "values": {"formation_energy_eV_per_atom": -0.432, "energy_above_hull_meV_per_atom": 23, "cohesive_energy_eV_per_atom": 4.41, "band_gap_eV": 0.0, "states_at_fermi_level_per_eV_per_atom": 0.24, "unenhanced_sommerfeld_coefficient_mJ_per_K2_per_mol_of_atoms": 0.58, "density_g_per_cm3": 6.43, "volume_Å3_per_atom": 12.35, "magnetic_order": "antiferromagnetic", "kind_of_order_is_decided_in_this_method": true, "net_moment_μB_per_formula_unit": 0.0, "dimensions_of_bonding": 3, "is_polar": false, "nearest_neighbours_Å": {"Co–Al": 2.43, "Ag–Al": 2.83}, "neighbours": {"Co1": "8 Al (4 at 2.43 and 4 at 2.48 Å) and 5 Co (4 at 2.84 and 1 at 2.87 Å)", "Co2": "8 Al at 2.46 Å and 6 Co (1 at 2.83, 4 at 2.84 and 1 at 2.87 Å)", "Ag": "8 Al at 2.83 Å and 4 Ag at 2.84 Å [cuboctahedron]", "Al1": "8 Co at 2.46 Å and 6 Al (2 at 2.83 and 4 at 2.84 Å)", "Al2": "4 Co at 2.43 Å, 5 Al (1 at 2.82 and 4 at 2.84 Å) and 4 Ag at 2.83 Å", "Al3": "8 Co (4 at 2.46 and 4 at 2.48 Å) and 6 Al (1 at 2.82, 1 at 2.83 and 4 at 2.84 Å)"}, "shortest_distances_of_other_pairs_Å": {"Co–Ag": 3.37}, "lowest_mixture_of_other_formulas": [{"formula": "CoAl", "space_group": "Pm-3m", "share_of_atoms": 0.7, "formation_energy_eV_per_atom": -0.537, "structure_is_from": "the Materials Project"}, {"formula": "Co2Al5", "space_group": "P6_3/mmc", "share_of_atoms": 0.175, "formation_energy_eV_per_atom": -0.408, "structure_is_from": "the Materials Project"}, {"formula": "Ag4Al", "space_group": "P2_13", "share_of_atoms": 0.125, "formation_energy_eV_per_atom": -0.062, "structure_is_by_analogy": true}], "energy_above_that_mixture_meV_per_atom": 23}, "notes_on_the_results": {"notes": ["In its magnetic order, a distortion strains the crystal by up to 1.0%, which is averaged out in the structure that is given.", "Its electrons could fill whole bands, but these overlap the next by at least 1.04 eV."]}, "run_times": {"relaxation_and_ground_state": ["The learned potential PET-OMat, first guess at the structure, which DFT may not use (10 atoms): 13 s on 4 vCPUs (AMD EPYC).", "r²SCAN single point, 10 runs: from 9 s (10 atoms, 64 k-points, spin-polarised) to 53 s (20 atoms, 144 k-points, spin-polarised, light settings) on 4 vCPUs (Intel Xeon), summing to 5.3 min.", "r²SCAN single point, 11 runs (spin-polarised): from 12 s (20 atoms, 144 k-points, light settings) to 52 s (20 atoms, 360 k-points) on 16 vCPUs (Intel Xeon), summing to 4.0 min.", "r²SCAN relaxation, 5 runs (spin-polarised): from 12 s (10 atoms, 324 k-points, 5 steps) to 71 s (20 atoms, 364 k-points, 4 steps) on 16 vCPUs (Intel Xeon), summing to 3.2 min.", "r²SCAN single point (20 atoms, 144 k-points, spin-polarised, light settings): 8.9 min on 4 vCPUs (Intel Xeon).", "r²SCAN single point with band energies (20 atoms, 360 k-points, bands at 184 k-points, spin-polarised): 78 s on 16 vCPUs (Intel Xeon).", "Together these used 3.2 vCPU-hours."]}}